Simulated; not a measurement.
{"film": "amorphous In–Ga–Zn oxide (In:Ga:Zn = 10:1:1)", "defect": "none", "method": "Plane-wave PAW DFT in VASP 6.6.1, with the potentials In_d, Ga_d_GW, Zn, O and H, at 450 eV, in a periodic amorphous cell of about 72 metal atoms, made self-consistent at the one k-point (¼, ¼, ¼). Each run begins with a rough one in PBEsol, which in a charged cell gives a BRMIX warning, as it starts from neutral atoms. Every run is a single point at a structure that r²SCAN relaxed in our DFT code, in a cell that a learned potential had quenched. r²SCAN and LAK are meta-GGAs, and HSE06 is a screened hybrid. A quadrupole coupling, as NMR sees it, is C_Q = eQV_zz/h, where V_zz is the largest principal value in size of the electric field gradient at the nucleus, with the atoms at rest and no spin. η is that tensor's asymmetry, from 0 to 1, and near 1 the sign of C_Q means little. Q is 2.85783 for ²H, −25.58 for ¹⁷O, 772 for ¹¹⁵In, 107 for ⁷¹Ga and 122 for ⁶⁷Zn, in mb (Pyykkö, Mol. Phys. 116, 1328, 2018), the last good to 8%. The cores are frozen, so their polarisation is left out. Semicore r²SCAN frees the s and p shells under the metals' d shells, with their _sv_GW potentials at 520 eV. In, Ga and Zn count as bonded to O within 2.65, 2.35 and 2.5 Å, and to H within 2.45, 2.2 and 2.25, and H to O within 1.3.", "film's_making": "The film is modelled by 7 cubic, periodic and stoichiometric cells of 177 atoms, with no surface and no hydrogen of their own. A learned potential cooled each from a melt, at 30 K/ps from 1,900 to 700 K, at no pressure. Most compositions were cooled more slowly, but those like this one then tend to crystallise. 1 more of this film's cells was dropped for beginning to crystallise. r²SCAN relaxed the cells to zero pressure, though a cube keeps a shear stress of about 1 GPa, and aged them: it put a vacancy (neutral, and +2) or a proton at each O, or a hydride beside each metal atom, relaxed, undid that and relaxed again, and kept any form that was over 0.04 eV lower with no O–O or metal–metal bond. A wider search can still find lower ones. A sputtered or ALD film isn't made so, and its structure may differ.", "known_errors": "Against PySCF's r²SCAN with all electrons in 11 small molecules, the gradients at In, Ga and Zn were on average 10 to 12% too small with the usual potentials, and 2 to 4% with semicore ones, which free the next s and p shells. With either they were about 4% too small at O, and 3% too large at H. In four cells of amorphous InGaZnO₄, semicore potentials raised In's by 10%, Ga's by 9% and Zn's by 4%. No value here is corrected for that. In five defects' cells with the usual potentials, a cutoff of 600 eV or four k-points moved an element's in r²SCAN by under 1% on average. No larger cell was tried, and no second code has repeated a film.", "lab_check": "Against seven measured couplings of Zn, Ga and O in crystalline oxides and hydroxides, r²SCAN's median miss was 20%, which misses our bar of 15%, LAK's 20% and HSE06's 18%. r²SCAN's were 20 to 26% too small at three Ga, 43% at the one Zn, and up to 17% too large at three O. With semicore potentials, which we tried afterwards, its median miss was 18%. We found none at In or H, or in a film.", "series": "Quadrupole couplings: perfect cells of amorphous In–Ga–Zn oxide (In:Ga:Zn = 10:1:1)", "cell": {"name": "cell 2", "atoms": "In60 Ga6 Zn6 O105", "side_Å": 13.31, "film's_density_g/cm³": 6.57}, "¹¹⁵In": {"columns": "the atom (and its neighbours), its shortest and longest bonds in Å, C_Q in MHz in r²SCAN, LAK, HSE06 and semicore r²SCAN, and η in r²SCAN", "rows": ["0 (6 O) 2.12 2.31 166 165 174 176 0.56", "1 (5 O) 2.10 2.18 174 174 183 182 0.36", "2 (6 O) 2.11 2.32 -153 -152 -162 -171 0.98", "3 (6 O) 2.14 2.43 187 185 196 214 0.92", "4 (6 O) 2.12 2.44 169 169 178 184 0.58", "5 (6 O) 2.07 2.33 203 204 212 216 0.37", "6 (6 O) 2.13 2.29 151 148 160 165 0.31", "7 (5 O) 2.06 2.41 171 170 180 183 0.82", "8 (5 O) 2.03 2.19 371 366 391 409 0.69", "9 (5 O) 2.07 2.18 -133 -132 -140 144 0.88", "10 (6 O) 2.08 2.30 -220 -218 -232 -242 0.07", "11 (6 O) 2.08 2.40 -263 -260 -277 -289 0.90", "12 (5 O) 2.05 2.23 264 261 278 297 0.23", "13 (6 O) 2.10 2.32 -162 -161 -173 -173 0.57", "14 (6 O) 2.13 2.43 216 214 226 222 0.14", "15 (6 O) 2.10 2.59 -244 -243 -257 -259 0.30", "16 (6 O) 2.10 2.32 136 135 143 150 0.63", "17 (7 O) 2.17 2.45 203 201 214 223 0.69", "18 (6 O) 2.09 2.26 194 192 204 202 0.47", "19 (6 O) 2.05 2.27 106 105 110 111 0.14", "20 (6 O) 2.07 2.58 290 287 304 311 0.62", "21 (6 O) 2.09 2.41 205 201 215 221 0.58", "22 (5 O) 2.02 2.22 -200 -198 -213 -211 0.39", "23 (5 O) 2.03 2.24 -252 -249 -266 -276 0.38", "24 (5 O) 2.05 2.20 214 212 224 239 0.93", "25 (5 O) 2.01 2.23 343 338 360 384 0.70", "26 (6 O) 2.14 2.36 181 179 191 200 0.72", "27 (6 O) 2.08 2.63 -202 -201 -214 -219 0.57", "28 (6 O) 2.10 2.26 -125 -123 -133 -132 0.62", "29 (6 O) 2.09 2.25 134 133 142 142 0.82", "30 (5 O) 2.07 2.28 132 130 139 149 0.68", "31 (5 O) 2.03 2.29 228 226 242 234 0.86", "32 (6 O) 2.12 2.38 -132 -130 -140 -154 0.70", "33 (5 O) 2.07 2.20 -159 -159 -168 -175 0.71", "34 (5 O) 2.08 2.27 113 111 120 122 0.33", "35 (5 O) 2.04 2.17 159 157 167 186 0.68", "36 (7 O) 2.16 2.42 -131 -131 -138 -139 0.80", "37 (6 O) 2.09 2.43 190 189 200 199 0.51", "38 (5 O) 2.10 2.18 160 158 168 184 0.40", "39 (6 O) 2.11 2.26 -121 -119 -129 -132 0.79", "40 (5 O) 2.09 2.27 -125 -122 -133 -138 0.49", "41 (6 O) 2.09 2.47 -182 -180 -190 -188 0.75", "42 (5 O) 2.07 2.17 192 189 201 214 0.71", "43 (5 O) 2.08 2.32 352 347 371 394 0.76", "44 (5 O) 2.08 2.20 173 171 182 190 0.68", "45 (5 O) 2.05 2.33 -159 -157 -169 -179 0.82", "46 (5 O) 2.07 2.17 245 243 255 270 0.64", "47 (5 O) 2.07 2.24 -270 -269 -285 -287 0.73", "48 (5 O) 2.00 2.27 -161 -159 -171 -173 0.94", "49 (5 O) 2.09 2.26 334 329 352 375 0.82", "50 (4 O) 2.04 2.17 259 256 274 292 0.65", "51 (5 O) 2.10 2.18 183 181 193 208 0.86", "52 (6 O) 2.08 2.32 250 248 263 265 0.75", "53 (5 O) 2.08 2.29 126 126 132 154 0.67", "54 (6 O) 2.10 2.28 79 79 84 85 0.60", "55 (5 O) 2.07 2.21 355 351 372 391 0.54", "56 (6 O) 2.05 2.28 -323 -321 -340 -331 0.57", "57 (5 O) 2.05 2.26 -231 -229 -244 -248 0.21", "58 (5 O) 2.10 2.19 139 137 145 165 0.48", "59 (6 O) 2.17 2.28 -140 -138 -148 -157 0.68"], "mean_size_of_C_Q_MHz": {"all": {"r²SCAN": 197, "LAK": 195, "HSE06": 208, "semicore r²SCAN": 215}, "the 29 with 5 O": {"r²SCAN": 211, "LAK": 209, "HSE06": 222, "semicore r²SCAN": 233}, "the 28 with 6 O": {"r²SCAN": 183, "LAK": 181, "HSE06": 193, "semicore r²SCAN": 197}}}, "⁷¹Ga": {"columns": "the atom (and its neighbours), its shortest and longest bonds in Å, C_Q in MHz in r²SCAN, LAK, HSE06 and semicore r²SCAN, and η in r²SCAN", "rows": ["60 (4 O) 1.82 1.89 16.6 16.5 17.2 17.7 0.76", "61 (5 O) 1.89 1.99 7.2 7.2 7.4 7.8 0.35", "62 (4 O) 1.82 1.86 11.0 11.1 11.4 11.4 0.13", "63 (5 O) 1.83 2.11 16.4 16.6 17.1 17.5 0.47", "64 (5 O) 1.89 2.15 15.2 15.4 15.6 16.8 0.42", "65 (4 O) 1.79 1.87 -14.7 -14.8 -15.4 -16.0 0.84"], "mean_size_of_C_Q_MHz": {"all": {"r²SCAN": 13.5, "LAK": 13.6, "HSE06": 14.0, "semicore r²SCAN": 14.5}, "the 3 with 4 O": {"r²SCAN": 14.1, "LAK": 14.1, "HSE06": 14.7, "semicore r²SCAN": 15.0}, "the 3 with 5 O": {"r²SCAN": 13.0, "LAK": 13.1, "HSE06": 13.4, "semicore r²SCAN": 14.0}}}, "⁶⁷Zn": {"columns": "the atom (and its neighbours), its shortest and longest bonds in Å, C_Q in MHz in r²SCAN, LAK, HSE06 and semicore r²SCAN, and η in r²SCAN", "rows": ["66 (4 O) 1.94 2.15 37.7 38.5 37.8 39.6 0.29", "67 (5 O) 1.91 2.43 20.5 21.1 20.8 21.2 0.93", "68 (4 O) 1.92 2.06 20.7 21.2 21.0 21.6 0.69", "69 (4 O) 1.97 2.06 -5.7 -5.8 -5.8 -5.7 0.54", "70 (4 O) 1.89 2.24 30.4 30.9 31.0 30.6 0.70", "71 (5 O) 2.01 2.18 25.5 26.3 25.8 26.7 0.54"], "mean_size_of_C_Q_MHz": {"all": {"r²SCAN": 23.4, "LAK": 24.0, "HSE06": 23.7, "semicore r²SCAN": 24.2}, "the 4 with 4 O": {"r²SCAN": 23.6, "LAK": 24.1, "HSE06": 23.9, "semicore r²SCAN": 24.4}}}, "¹⁷O": {"columns": "the atom (and its neighbours), its shortest and longest bonds in Å, C_Q in MHz in r²SCAN, LAK, HSE06 and semicore r²SCAN, and η in r²SCAN", "rows": ["72 (In4) 2.15 2.32 1.74 1.61 1.88 1.73 0.50", "73 (In3Zn) 1.95 2.26 -1.67 -1.69 -1.72 -1.66 0.66", "74 (In3Zn) 1.99 2.28 -1.30 -1.21 -1.40 -1.30 0.55", "75 (In2Ga) 1.88 2.08 2.30 2.06 2.51 2.31 0.26", "76 (In3Ga) 1.91 2.47 2.37 2.23 2.45 2.37 0.74", "77 (In2GaZn) 1.97 2.21 -3.12 -2.93 -3.24 -3.10 0.81", "78 (In4) 2.18 2.36 -2.40 -2.23 -2.56 -2.40 0.81", "79 (In4) 2.10 2.27 -2.40 -2.28 -2.47 -2.38 0.15", "80 (In4) 2.20 2.44 2.63 2.45 2.82 2.63 0.91", "81 (In2GaZn) 1.95 2.33 2.77 2.60 2.91 2.76 0.45", "82 (In3) 2.07 2.08 5.70 5.26 5.99 5.68 0.19", "83 (In2Ga) 1.92 2.11 3.33 3.06 3.55 3.33 0.52", "84 (In3) 2.10 2.19 4.01 3.67 4.33 4.02 0.38", "85 (In3Zn) 1.97 2.20 1.44 1.42 1.44 1.41 0.64", "86 (In3Ga) 1.89 2.29 -2.03 -1.91 -2.14 -2.03 0.51", "87 (In3) 2.07 2.19 3.26 3.01 3.45 3.25 0.64", "88 (In3) 2.08 2.16 5.14 4.69 5.45 5.14 0.57", "89 (In3Ga) 1.99 2.16 -1.92 -1.79 -2.02 -1.91 0.55", "90 (In3Zn) 1.93 2.21 -2.08 -1.93 -2.23 -2.07 0.23", "91 (In2GaZn) 1.83 2.33 3.42 3.22 3.61 3.44 0.36", "92 (Ga2Zn) 1.85 2.01 4.25 3.95 4.42 4.26 0.34", "93 (In4) 2.10 2.29 -2.00 -1.83 -2.13 -2.00 0.71", "94 (In3) 2.07 2.16 5.32 4.89 5.60 5.28 0.55", "95 (In3Zn) 1.95 2.23 -0.54 -0.56 -0.54 -0.53 0.81", "96 (In3) 2.08 2.12 5.00 4.63 5.29 4.98 0.59", "97 (In4) 2.17 2.59 2.78 2.62 2.86 2.76 0.71", "98 (In4) 2.10 2.25 1.96 1.85 2.02 1.93 0.36", "99 (In4) 2.16 2.32 2.62 2.43 2.78 2.59 0.13", "100 (In3) 2.10 2.15 4.91 4.51 5.23 4.90 0.73", "101 (In4) 2.09 2.22 1.73 1.60 1.83 1.72 0.88", "102 (In3Ga) 1.92 2.43 2.30 2.15 2.40 2.29 0.09", "103 (In4) 2.17 2.41 -2.74 -2.57 -2.88 -2.73 0.33", "104 (In3Zn) 1.99 2.28 2.50 2.39 2.58 2.47 0.44", "105 (In3Zn) 2.13 2.28 4.42 4.18 4.65 4.41 0.50", "106 (In4) 2.08 2.26 -2.86 -2.80 -2.90 -2.83 0.52", "107 (In4) 2.08 2.23 2.66 2.53 2.74 2.63 0.72", "108 (In4) 2.07 2.30 1.35 1.20 1.45 1.33 0.86", "109 (In3) 2.03 2.16 5.13 4.61 5.47 5.11 0.42", "110 (In2Ga) 1.79 2.17 5.47 5.01 5.77 5.47 0.28", "111 (In3Ga) 2.10 2.17 2.26 2.05 2.41 2.25 0.80", "112 (In4) 2.11 2.26 -2.75 -2.60 -2.88 -2.72 0.77", "113 (In3Ga) 1.89 2.23 -1.67 -1.64 -1.69 -1.68 0.92", "114 (In4) 2.16 2.23 1.62 1.47 1.76 1.61 0.59", "115 (In3) 2.04 2.15 3.71 3.42 3.90 3.70 0.75", "116 (In3) 2.06 2.15 5.02 4.63 5.29 5.01 0.73", "117 (In3) 2.05 2.15 4.84 4.40 5.16 4.83 0.53", "118 (In2Zn) 2.01 2.17 3.21 2.94 3.38 3.19 0.61", "119 (In4) 2.11 2.24 1.56 1.46 1.63 1.55 0.50", "120 (In4) 2.18 2.26 3.07 2.90 3.22 3.06 0.40", "121 (In2Ga) 1.82 2.10 5.12 4.66 5.43 5.12 0.12", "122 (In3Ga) 1.84 2.28 1.97 1.80 2.11 1.98 0.64", "123 (In4) 2.16 2.29 -3.38 -3.21 -3.54 -3.36 0.70", "124 (In4) 2.09 2.26 1.15 1.05 1.23 1.13 0.69", "125 (In3Ga) 1.87 2.43 4.05 3.71 4.31 4.05 0.14", "126 (In4) 2.14 2.40 3.70 3.38 3.99 3.70 0.52", "127 (In3) 2.06 2.19 5.84 5.43 6.13 5.84 0.39", "128 (In3) 2.09 2.10 4.04 3.75 4.30 4.05 0.43", "129 (In3) 2.01 2.10 5.14 4.76 5.38 5.14 0.43", "130 (In3Ga) 2.00 2.41 2.72 2.54 2.85 2.70 0.79", "131 (In2GaZn) 1.89 2.26 2.25 2.16 2.34 2.25 0.54", "132 (In2Ga) 1.86 2.15 4.10 3.81 4.30 4.10 0.43", "133 (In3Ga) 1.95 2.42 -1.93 -1.83 -2.02 -1.94 0.72", "134 (In3Zn) 1.89 2.23 1.05 0.95 1.13 1.05 0.74", "135 (In3Zn) 1.96 2.25 2.49 2.29 2.63 2.48 0.82", "136 (In2Ga) 1.85 2.18 2.61 2.44 2.77 2.63 0.79", "137 (In4) 2.16 2.41 -1.44 -1.42 -1.48 -1.44 0.84", "138 (In4) 2.14 2.32 2.40 2.28 2.52 2.38 0.59", "139 (In4) 2.12 2.29 -2.95 -2.73 -3.15 -2.94 0.47", "140 (In3) 2.02 2.13 4.55 4.20 4.83 4.55 0.10", "141 (In3) 2.03 2.18 5.68 5.34 5.92 5.67 0.38", "142 (In2Ga) 1.82 2.08 4.99 4.63 5.19 4.99 0.29", "143 (In2Ga) 1.90 2.17 4.44 4.16 4.63 4.44 0.48", "144 (In4) 2.14 2.24 -2.54 -2.43 -2.64 -2.53 0.47", "145 (In2Zn2) 1.91 2.21 2.85 2.73 2.99 2.85 0.48", "146 (In4) 2.11 2.32 2.36 2.23 2.43 2.35 0.94", "147 (In3Zn) 2.05 2.22 -2.36 -2.23 -2.42 -2.35 0.87", "148 (In4) 2.10 2.58 -2.99 -2.77 -3.20 -2.98 0.82", "149 (In4) 2.17 2.30 3.23 3.03 3.43 3.22 0.21", "150 (In2Ga) 1.83 2.15 5.51 5.09 5.80 5.51 0.67", "151 (In4) 2.10 2.32 -1.02 -0.99 -1.06 -1.00 0.87", "152 (In3Zn) 2.08 2.21 2.78 2.63 2.88 2.77 0.53", "153 (In3Zn) 1.95 2.23 -2.16 -2.05 -2.29 -2.16 0.24", "154 (In4) 2.05 2.41 2.05 1.81 2.19 2.03 0.73", "155 (In4) 2.11 2.29 2.20 2.10 2.27 2.17 0.73", "156 (In3Zn) 1.94 2.22 -2.17 -2.14 -2.18 -2.18 0.52", "157 (In4) 2.13 2.38 -2.63 -2.49 -2.76 -2.60 0.58", "158 (In3) 2.10 2.15 2.10 1.94 2.19 2.11 0.14", "159 (In3) 2.07 2.10 5.24 4.81 5.55 5.23 0.16", "160 (In2Zn2) 1.92 2.43 2.98 2.73 3.20 2.99 0.89", "161 (In4) 2.09 2.32 3.47 3.30 3.60 3.46 0.24", "162 (In4) 2.15 2.19 -1.64 -1.56 -1.69 -1.63 0.67", "163 (In3) 2.05 2.18 3.75 3.48 3.95 3.75 0.33", "164 (In3) 2.05 2.09 4.99 4.60 5.29 4.98 0.64", "165 (In3) 2.07 2.09 5.18 4.70 5.50 5.16 0.20", "166 (In4) 2.09 2.29 -2.97 -2.71 -3.12 -2.95 0.61", "167 (In2GaZn) 1.83 2.22 2.05 -1.85 2.22 -2.05 0.99", "168 (In4) 2.16 2.23 -1.03 -1.07 1.07 -1.04 0.96", "169 (In2Ga) 1.92 2.13 4.91 4.54 5.17 4.90 0.43", "170 (In4) 2.15 2.38 2.78 2.57 2.90 2.77 0.48", "171 (In3Zn) 2.13 2.24 1.42 1.37 1.51 1.40 0.30", "172 (In2Zn) 1.99 2.05 4.60 4.24 4.85 4.59 0.61", "173 (In3) 2.06 2.11 6.15 5.71 6.44 6.13 0.31", "174 (In4) 2.15 2.63 0.78 0.69 0.87 0.79 0.28", "175 (In4) 2.09 2.45 -1.40 -1.32 -1.53 -1.39 0.72", "176 (In3) 2.09 2.18 5.15 4.80 5.44 5.14 0.32"], "mean_size_of_C_Q_MHz": {"all": {"r²SCAN": 3.07, "LAK": 2.86, "HSE06": 3.24, "semicore r²SCAN": 3.07}, "the 36 with 3 metals": {"r²SCAN": 4.58, "LAK": 4.22, "HSE06": 4.83, "semicore r²SCAN": 4.57}, "the 69 with 4 metals": {"r²SCAN": 2.29, "LAK": 2.15, "HSE06": 2.41, "semicore r²SCAN": 2.28}}}, "run_times": ["r²SCAN ground state, with core levels and field gradients, in VASP (177 atoms): 630 s on 16 vCPUs (Intel Xeon).", "LAK ground state, with core levels and field gradients, in VASP (177 atoms): 697 s on 16 vCPUs (Intel Xeon).", "HSE06 ground state, with core levels and field gradients, in VASP (177 atoms): 3,267 s on 16 vCPUs (AMD EPYC).", "semicore r²SCAN ground state, with core levels and field gradients, in VASP (177 atoms): 1,759 s on 16 vCPUs (AMD EPYC)."]}